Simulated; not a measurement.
{"formula": "YAg2Sn2", "space_group": "I4/mmm", "property": "Bader charges", "method": {"name": "r²SCAN, with Bader's analysis of the density", "program": "our DFT code", "known_error": "In our tests on over 100 crystals, our DFT code's and VASP's mean charges of an element differed by 0.01 e in the median, and by about 0.3 e at most, in perchlorates, where our DFT code's match a calculation with all the electrons."}, "notes": ["A Bader charge is not an oxidation state: in a salt it's usually smaller, and in an alloy it also counts how the atoms share the space.", "Our own script averages the atoms' charges, and gives any maximum of the density on a bond between two like atoms of a non-metal or metalloid to those atoms.", "Electrons between the atoms, as in an electride, count as an atom's unless the density has a maximum there.", "The values leave out spin–orbit coupling.", "The remaining notes are on the crystal's structure and ground state.", "r²SCAN puts grey tin, the reference for Sn, about 0.1 eV per atom too far below white tin, the metal (against the real difference in Mehl et al., arXiv:2010.07168). So a metal's formation energy can be about 0.1 eV too high for each Sn atom, as our fit to measured intermetallics also finds, with a wide scatter. That changes its energy above the hull only where elemental Sn is a competing phase."], "values": {"mean_charges_e": {"Y": 1.66, "Ag": -0.3, "Sn": -0.53}, "mean_basin_volumes_Å3": {"Y": 18.8, "Ag": 21.4, "Sn": 27.6}}, "structure": {"cell": {"a": 4.365, "c": 12.255}, "sites": [["Y", "2a", 0, 0, 0], ["Ag", "4d", 0, 0.5, 0.25], ["Sn", "4e", 0, 0, 0.3882]], "relaxed_in": "r²SCAN", "starting_structure": "a guess, made by putting other elements into a known structure and scaling its cell"}, "ground_state": {"method": "r²SCAN", "program": "our DFT code", "energy_above_hull_meV_per_atom": 92, "magnetic_order": "none"}, "run_times": {"this_property": ["Our DFT code, r²SCAN single point with Bader charges (5 atoms, 800 k-points): 12 s on 4 vCPUs (AMD EPYC)."]}}